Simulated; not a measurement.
{"material": "amorphous SiO₂/largely crystalline HfO₂ with an oxide layer of 50% Lu and 50% Sr", "family": "dipole layers between amorphous silica and largely crystalline hafnia", "design": {"dopant": "Sr", "codopant": "Lu", "share": 50}, "added_cations_1e14_per_cm2": {"Lu": 3.63, "Sr": 3.63}, "method": "Learned potentials made this structure. NEP89 quenched the two films, and PET-MAD relaxed them, and then, with every mass set to 25 u, melted the middle of the stack at 5000 K, held it at 3200 K for 4.5 ps, cooled it to 1400 K in 9 ps and then to 100 K, and relaxed it. r²SCAN at 500 eV (PAW, Γ point, dipole correction) then relaxed it for up to 12 steps, towards 0.12 eV/Å. Atoms tagged 0 stayed where the potentials put them, and those tagged 2 moved as one body. The undoped stacks' and crystalline oxides' values were calculated beforehand in the DFT code, with the same PAW files. A threshold shift is the vacuum step of a blank, which is the same stack with a layer of HfO₂, less this stack's.", "check_against_measurements": "This method missed its check: for six elements, differences between mean shifts were 0.32 V off, where 0.25 was allowed and predicting no change gives 0.44. That supports a large change's direction, and not its size. The other quantities are unchecked. No measured shift was compared for Lu. Measured with Sr alone, in other stacks: the most negative of five caps of unknown dose (Kirsch et al., Applied Physics Letters, 2008), whose shifts were 0.25 to 0.6 V in size (Sivasubramani et al., VLSI Symposium 2007).", "limits": "There is no silicon channel, gate metal or fixed charge, and the layer was put at the interface by hand. The potentials have no explicit long-range electrostatics. PET-MAD's energies favour large dipoles more than r²SCAN's do, so it probably exaggerates differences between layers. The slab's free faces can set its gap. The melt's height is fixed by an assumed volume for each oxide, which the added thickness mostly repeats.", "note": "This is one small glass. Its step scatters from glass to glass by 0.6 to 1.2 V, depending on the layer, so only the mean of many is a prediction. A state's shares are as the DFT code divides it among the atoms, and another division would give other shares.", "zero_of_the_shifts": "The blank only adds HfO₂ to HfO₂, which should shift nothing, yet its vacuum step lies 0.26 ± 0.05 V from that of the stack with no layer, for an unknown cause. So the zero of these shifts is unsure by about that much, and those from the blank were mostly more negative than the measured ones.", "threshold_shift_of_all_cells_V": {"mean": -0.801, "standard_error": 0.08, "cells": 128, "mean_from_the_stack_with_no_layer": -0.537}, "r2SCAN": {"vacuum_step_hafnia_less_silica_eV": -1.419, "slab_gap_eV": 3.906, "highest_filled_state_shares": {"Si": 0.05, "O": 0.94, "Hf": 0.0, "Sr": 0.01, "Lu": 0.0}, "lowest_empty_state_shares": {"Si": 0.11, "O": 0.62, "Hf": 0.05, "Sr": 0.15, "Lu": 0.06}, "threshold_shift_V": 0.027, "largest_force_left_eV_per_angstrom": 0.086, "dopants": {"Lu": {"effective_coordination_number": 5.45, "oxygen_bond_angstrom": 2.198, "share_of_its_oxygens_on_Si": 0.15, "share_of_its_oxygens_on_Hf": 0.9}, "Sr": {"effective_coordination_number": 4.51, "oxygen_bond_angstrom": 2.509, "share_of_its_oxygens_on_Si": 0.62, "share_of_its_oxygens_on_Hf": 0.44}}, "Si_O_Si_bridges": 44, "oxygens_on_one_Si": 8, "O_O_bonds": 0}, "structure_from_the_learned_potentials": {"cell_angstrom": [10.5, 10.5, 29.0], "elements": "Si O O O O O O O O O Si Si O Si O O O O O Si O O Si Si Si O O Si O O O O O Si Si Si Si O O O Si O Si O O Si O Si O O O O O O O Si Si O O Si O Si Si O O Si O O O O O Si Hf Hf O Hf Hf O O O Hf O Hf O O O O O O O O O O O Hf Hf O O O O O O O O O O O Hf O O O Hf O Hf Hf O Hf O O Hf O Hf Hf O O Hf O O Hf O O Hf Hf O Hf O O O Hf O Hf O O Hf O O Sr O O Sr O O O Lu O Lu Lu O Lu Sr O Sr", "tags": "010010000000111110100001100110100011110101010110101010110010011000011110111212122212222222211122112221121221121212111212122211122111212111121221111111111111111111", "positions_angstrom": [[1.001, 0.464, 6.186], [0.659, 9.07, 9.952], [0.733, 9.462, 5.56], [10.414, 1.648, 5.845], [2.599, 7.932, 11.594], [9.079, 9.995, 8.524], [3.467, 5.588, 7.398], [7.79, 6.24, 5.198], [2.524, 7.428, 5.573], [0.857, 7.606, 7.511], [3.625, 1.691, 6.65], [9.263, 5.832, 5.781], [9.447, 1.666, 12.279], [1.873, 6.743, 12.533], [5.556, 4.467, 10.242], [9.698, 4.151, 11.364], [8.456, 6.423, 11.614], [1.061, 4.887, 7.748], [0.932, 10.294, 12.191], [0.24, 6.236, 8.141], [2.949, 3.075, 7.137], [9.174, 3.035, 7.878], [0.988, 7.881, 5.909], [9.174, 5.488, 10.531], [2.332, 3.68, 12.541], [4.939, 6.402, 5.25], [7.831, 2.153, 5.82], [0.404, 1.289, 11.639], [10.422, 6.246, 9.739], [4.55, 7.909, 7.33], [4.706, 1.934, 10.01], [6.599, 3.22, 7.878], [0.977, 0.293, 7.792], [2.572, 4.368, 8.011], [8.556, 2.989, 11.731], [0.087, 10.342, 9.044], [3.631, 6.311, 15.155], [7.294, 9.177, 10.387], [10.41, 6.859, 5.188], [5.828, 8.176, 12.208], [3.802, 6.824, 6.365], [7.924, 2.517, 10.268], [9.294, 2.764, 6.254], [8.156, 4.899, 9.413], [5.089, 1.95, 5.982], [5.704, 8.623, 10.707], [1.456, 2.452, 11.917], [7.906, 3.385, 8.855], [2.354, 3.566, 14.117], [3.947, 0.714, 7.883], [2.388, 6.639, 14.066], [9.305, 6.053, 7.405], [0.147, 1.092, 10.059], [6.349, 5.993, 7.36], [1.757, 5.206, 12.068], [4.344, 3.5, 10.343], [7.565, 9.588, 8.854], [6.233, 4.165, 5.423], [0.453, 7.667, 12.429], [6.339, 5.727, 5.753], [6.504, 0.295, 8.628], [4.967, 0.594, 9.155], [1.21, 8.845, 11.461], [2.498, 0.951, 5.738], [7.126, 8.416, 7.835], [6.422, 2.822, 6.291], [9.533, 4.225, 5.529], [1.702, 6.799, 18.262], [5.597, 7.347, 9.672], [3.827, 3.564, 11.928], [4.706, 9.813, 10.166], [5.906, 7.376, 8.065], [1.658, 2.794, 19.666], [8.794, 2.798, 19.613], [1.48, 1.558, 17.857], [8.794, 7.053, 23.383], [5.209, 8.163, 19.669], [1.79, 8.307, 21.798], [3.542, 1.755, 19.515], [1.794, 0.332, 21.993], [3.543, 9.719, 22.282], [5.293, 8.307, 21.8], [8.795, 8.365, 16.227], [0.046, 5.903, 23.806], [3.543, 3.096, 23.754], [8.793, 5.58, 21.997], [0.043, 8.343, 23.755], [5.292, 3.057, 21.797], [7.039, 3.095, 23.753], [7.043, 8.346, 23.758], [3.544, 0.656, 23.807], [5.249, 4.213, 18.103], [5.092, 6.806, 18.043], [5.549, 1.544, 17.833], [3.544, 4.468, 22.282], [0.043, 9.718, 22.285], [8.813, 1.306, 17.998], [0.001, 9.641, 16.384], [0.044, 3.095, 23.751], [7.042, 0.656, 23.812], [1.794, 3.058, 21.797], [5.107, 9.477, 18.006], [0.068, 4.151, 20.049], [3.544, 5.905, 23.809], [3.569, 9.484, 20.186], [8.792, 8.307, 21.8], [5.295, 0.332, 21.993], [10.486, 0.159, 18.289], [7.063, 1.664, 19.813], [5.292, 5.582, 21.994], [3.243, 5.143, 16.248], [7.043, 9.718, 22.287], [1.833, 4.165, 18.128], [1.795, 7.052, 23.38], [5.384, 2.839, 19.625], [8.729, 4.118, 18.077], [7.058, 0.178, 18.255], [8.792, 0.331, 21.998], [7.464, 6.964, 16.87], [5.294, 1.803, 23.381], [9.344, 6.508, 18.976], [8.793, 1.804, 23.382], [5.293, 7.053, 23.383], [7.042, 5.906, 23.807], [3.543, 4.224, 20.124], [3.583, 0.592, 17.887], [7.031, 4.154, 20.167], [0.044, 0.656, 23.808], [1.794, 1.805, 23.38], [3.551, 6.928, 19.996], [0.121, 9.231, 20.013], [2.011, 8.267, 19.727], [7.042, 4.469, 22.282], [3.486, 1.61, 16.209], [0.044, 4.469, 22.281], [0.011, 1.559, 19.909], [6.928, 9.532, 20.041], [5.131, 6.098, 14.65], [8.622, 8.076, 19.799], [1.796, 5.583, 21.99], [10.473, 5.25, 17.812], [3.539, 8.346, 23.752], [8.792, 3.057, 21.798], [3.518, 5.487, 18.502], [10.298, 6.847, 16.412], [7.654, 3.627, 12.889], [5.256, 3.135, 15.89], [3.55, 7.788, 15.898], [8.764, 9.289, 18.246], [6.086, 5.645, 12.165], [2.066, 9.512, 18.061], [8.529, 7.693, 14.438], [2.977, 3.993, 9.524], [1.502, 8.117, 16.494], [7.136, 9.673, 16.306], [7.1, 5.552, 18.457], [1.852, 3.166, 16.126], [0.046, 4.227, 16.058], [5.692, 8.029, 16.328], [8.426, 8.677, 12.431], [6.901, 7.022, 19.954], [9.393, 5.39, 14.197]]}, "structure_after_r2SCAN": {"cell_angstrom": [10.5, 10.5, 29.0], "elements": "Si O O O O O O O O O Si Si O Si O O O O O Si O O Si Si Si O O Si O O O O O Si Si Si Si O O O Si O Si O O Si O Si O O O O O O O Si Si O O Si O Si Si O O Si O O O O O Si Hf Hf O Hf Hf O O O Hf O Hf O O O O O O O O O O O Hf Hf O O O O O O O O O O O Hf O O O Hf O Hf Hf O Hf O O Hf O Hf Hf O O Hf O O Hf O O Hf Hf O Hf O O O Hf O Hf O O Hf O O Sr O O Sr O O O Lu O Lu Lu O Lu Sr O Sr", "tags": "010010000000111110100001100110100011110101010110101010110010011000011110111212122212222222211122112221121221121212111212122211122111212111121221111111111111111111", "positions_angstrom": [[1.001, 0.464, 6.186], [0.687, 9.097, 9.921], [0.733, 9.462, 5.56], [10.414, 1.648, 5.845], [2.537, 7.951, 11.654], [9.079, 9.995, 8.524], [3.467, 5.588, 7.398], [7.79, 6.24, 5.198], [2.524, 7.428, 5.573], [0.857, 7.606, 7.511], [3.625, 1.691, 6.65], [9.263, 5.832, 5.781], [9.438, 1.718, 12.29], [1.724, 6.73, 12.465], [5.55, 4.466, 10.241], [9.668, 4.193, 11.377], [8.393, 6.455, 11.559], [1.061, 4.887, 7.748], [0.873, 10.309, 12.186], [0.24, 6.236, 8.141], [2.949, 3.075, 7.137], [9.174, 3.035, 7.878], [0.988, 7.881, 5.909], [9.142, 5.515, 10.513], [2.295, 3.694, 12.459], [4.939, 6.402, 5.25], [7.831, 2.153, 5.82], [0.366, 1.309, 11.619], [10.407, 6.26, 9.735], [4.55, 7.909, 7.33], [4.715, 1.931, 10.01], [6.599, 3.22, 7.878], [0.977, 0.293, 7.792], [2.572, 4.368, 8.011], [8.53, 3.018, 11.724], [0.08, 10.354, 9.034], [3.312, 6.214, 15.053], [7.265, 9.174, 10.379], [10.41, 6.859, 5.188], [5.763, 8.197, 12.198], [3.802, 6.824, 6.365], [7.929, 2.517, 10.262], [9.294, 2.764, 6.254], [8.149, 4.9, 9.394], [5.089, 1.95, 5.982], [5.675, 8.626, 10.693], [1.453, 2.452, 11.825], [7.906, 3.385, 8.855], [2.239, 3.599, 14.037], [3.947, 0.714, 7.883], [1.98, 6.565, 14.065], [9.305, 6.053, 7.405], [0.09, 1.099, 10.049], [6.349, 5.993, 7.36], [1.775, 5.215, 11.93], [4.345, 3.493, 10.341], [7.565, 9.588, 8.854], [6.233, 4.165, 5.423], [0.328, 7.674, 12.308], [6.339, 5.727, 5.753], [6.504, 0.295, 8.628], [4.967, 0.594, 9.149], [1.166, 8.87, 11.445], [2.498, 0.951, 5.738], [7.126, 8.416, 7.835], [6.422, 2.822, 6.291], [9.533, 4.225, 5.529], [1.393, 6.712, 18.129], [5.582, 7.344, 9.667], [3.815, 3.538, 11.925], [4.684, 9.812, 10.146], [5.906, 7.376, 8.065], [1.35, 2.698, 19.527], [8.476, 2.717, 19.463], [1.178, 1.47, 17.705], [8.477, 6.964, 23.232], [4.897, 8.089, 19.524], [1.473, 8.219, 21.648], [3.226, 1.676, 19.363], [1.476, 0.244, 21.843], [3.226, 9.631, 22.132], [4.976, 8.219, 21.65], [8.495, 8.27, 16.104], [-0.271, 5.815, 23.656], [3.226, 3.008, 23.603], [8.476, 5.492, 21.846], [-0.274, 8.254, 23.605], [4.974, 2.968, 21.647], [6.722, 3.007, 23.602], [6.725, 8.257, 23.608], [3.227, 0.568, 23.656], [4.93, 4.136, 17.953], [4.776, 6.736, 17.907], [5.233, 1.474, 17.694], [3.226, 4.38, 22.132], [-0.274, 9.629, 22.134], [8.508, 1.231, 17.855], [-0.304, 9.54, 16.244], [-0.274, 3.006, 23.601], [6.725, 0.567, 23.661], [1.476, 2.969, 21.647], [4.807, 9.41, 17.859], [-0.249, 4.075, 19.892], [3.227, 5.817, 23.659], [3.254, 9.411, 20.035], [8.475, 8.219, 21.65], [4.978, 0.243, 21.842], [10.172, 0.078, 18.142], [6.753, 1.579, 19.666], [4.975, 5.494, 21.843], [2.929, 5.089, 16.179], [6.725, 9.63, 22.136], [1.532, 4.078, 18.012], [1.477, 6.964, 23.23], [5.07, 2.758, 19.472], [8.411, 4.04, 17.925], [6.748, 0.111, 18.113], [8.475, 0.243, 21.847], [7.138, 6.881, 16.716], [4.976, 1.715, 23.23], [9.04, 6.445, 18.833], [8.476, 1.715, 23.232], [4.975, 6.965, 23.232], [6.724, 5.818, 23.656], [3.241, 4.139, 19.987], [3.275, 0.518, 17.734], [6.716, 4.067, 20.018], [-0.274, 0.567, 23.657], [1.477, 1.716, 23.23], [3.238, 6.856, 19.868], [-0.189, 9.161, 19.858], [1.699, 8.195, 19.574], [6.724, 4.38, 22.132], [3.193, 1.549, 16.064], [-0.273, 4.38, 22.131], [-0.299, 1.478, 19.762], [6.611, 9.456, 19.895], [4.763, 5.929, 14.458], [8.304, 8.002, 19.652], [1.479, 5.494, 21.84], [10.165, 5.157, 17.702], [3.222, 8.258, 23.602], [8.475, 2.969, 21.648], [3.208, 5.42, 18.386], [9.99, 6.745, 16.282], [7.597, 3.647, 12.857], [4.934, 3.116, 15.691], [3.283, 7.711, 15.755], [8.446, 9.219, 18.102], [6.025, 5.679, 12.151], [1.773, 9.422, 17.902], [8.26, 7.602, 14.313], [2.982, 3.986, 9.519], [1.203, 8.008, 16.336], [6.848, 9.607, 16.154], [6.767, 5.472, 18.311], [1.58, 3.112, 16.017], [-0.227, 4.13, 15.948], [5.396, 7.988, 16.2], [8.394, 8.718, 12.405], [6.586, 6.949, 19.806], [9.247, 5.362, 14.103]]}, "run_times": ["melt and quench of 2 cells with the learned potential PET-MAD, 64 runs (162 atoms): 1,963 to 6,374 s each on 4 vCPUs (AMD EPYC, Intel Xeon).", "r²SCAN relaxation, 128 runs (162 atoms): 132 to 959 s each on 16 vCPUs (AMD EPYC, Intel Xeon).", "HSE06 single point, 4 runs (162 atoms): 443 to 1,154 s each on 16 vCPUs (AMD EPYC, Intel Xeon)."]}